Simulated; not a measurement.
{"series": "Wet etching by H₂SO₅, as an oxidant, with 3 further water molecules: Si–H, with SiH₃ or GeH₃ on the centre", "what_changes": "the number of GeH₃ groups on the centre", "about": "These values are gathered from the members' own records, and the series may have further members that aren't given here. A pair of members is compared in the methods that have both. The methods disagree on it if two put it in opposite orders, each by more than any stated margin, and it's otherwise too close to tell if one is within that margin. Signs are counted likewise. A percentage is null where the mean size is within the margin. Agreement between methods doesn't show that they're right.", "quantities": [{"quantity": "the free-energy barrier at 25 °C, in kJ/mol, as the largest rise from the separate reactants, their complex or an intermediate", "methods_and_checks": ["Each cluster is a free molecule, whose name gives the bond that breaks after a dash, or as atoms 1 and 2 of its SMILES, and one step's rate isn't a film's etch rate. The functionals' values are def2-TZVPD single points by PySCF 2.15.1, in SMD water unless another continuum is named, on B3LYP-D4's structures, which a learned potential proposed, and with B3LYP-D4's vibrations. Any CCSD(T) is Psi4 1.11's DLPNO, with MP2's correction to the basis limit and ωB97M-V's solvation. The separate reactants are the cluster alone, and the etchant with its waters, each at 1 mol/L but for water, which is pure. Every method's barrier is along the path whose top is the lowest found by ωB97M-V, though it may start from a minimum beside that path, and every method's highest free energy is on that same path, which needn't be the lowest by the other methods. These calculations missed their check against measurements. ωB97M-V's barriers are 13 kJ/mol (17%) off on average for molecules in water, and order 49 of 53 clearly different pairs rightly, but its differences are about as far off as the measured ones are large. Against films' etch rates it's 27 kJ/mol (30%) off for Si, Ge and their compounds, and 44 (54%) too low for metals' oxides. It orders only 24 of 35 clear pairs of films rightly, and wrongly makes nitride faster than silica in dilute HF, and Ge slower than Si in H₂O₂.", "In our oxidations by peroxides, ωB97M-V is on average 14 kJ/mol (about 12% of the barrier) above CCSD(T) at 100 highest saddles whose O–O is over 1.7 Å, by up to 49, but on average level with it at 292 shorter ones. So a barrier with a long O–O is probably too high, and its choice between two mechanisms with unlike O–O lengths is unreliable.", "The products' complex is the lowest oxidised form that was found, which may lie further steps beyond the last saddle.", "The etchant's parts start together, and the cost of bringing them together from a dilute bath is left out."], "members": [{"member": "Si(SiH₃)₃–H", "note": "Oxidation in one step. Its zero leaves out the coming together of HSO₅⁻ and H₃O⁺ from a dilute bath, whose free energy is +20 kJ/mol by ωB97M-V at 1 mol/L, from three waters round each. Its record lists a doubt.", "ωB97M-V": 139.4, "PBE0-D3(BJ)": 108.4, "r²SCAN-D4": 75.8, "LC-ωPBE-D3(BJ)": 157.3, "ωB97M-V in C-PCM": 148.9}, {"member": "Si(GeH₃)₃–H", "note": "Oxidation in one step. Its zero leaves out the coming together of HSO₅⁻ and H₃O⁺ from a dilute bath, whose free energy is +20 kJ/mol by ωB97M-V at 1 mol/L, from three waters round each. Its record lists a doubt.", "ωB97M-V": 135.8, "PBE0-D3(BJ)": 103.2, "r²SCAN-D4": 72.8, "LC-ωPBE-D3(BJ)": 150.4, "ωB97M-V in C-PCM": 155.4}], "agreement": {"margin": 4.0, "all methods": {"on_each_member's_sign": {"agree": 2, "disagree": 0}, "on_each_pair's_order": {"agree": 0, "disagree": 1}}, "PBE0-D3(BJ) against ωB97M-V": {"on_each_member's_sign": {"agree": 2, "disagree": 0}, "on_each_pair's_order": {"agree": 0, "disagree": 0, "too_close_to_tell": 1}, "mean_difference": -31.8, "mean_absolute_difference_as_percent_of_the_mean_size": 23.1, "mean_absolute_difference_in_changes_between_members_as_percent_of_their_mean_size": null}, "r²SCAN-D4 against ωB97M-V": {"on_each_member's_sign": {"agree": 2, "disagree": 0}, "on_each_pair's_order": {"agree": 0, "disagree": 0, "too_close_to_tell": 1}, "mean_difference": -63.3, "mean_absolute_difference_as_percent_of_the_mean_size": 46.0, "mean_absolute_difference_in_changes_between_members_as_percent_of_their_mean_size": null}, "LC-ωPBE-D3(BJ) against ωB97M-V": {"on_each_member's_sign": {"agree": 2, "disagree": 0}, "on_each_pair's_order": {"agree": 0, "disagree": 0, "too_close_to_tell": 1}, "mean_difference": 16.2, "mean_absolute_difference_as_percent_of_the_mean_size": 11.8, "mean_absolute_difference_in_changes_between_members_as_percent_of_their_mean_size": null}, "ωB97M-V in C-PCM against ωB97M-V": {"on_each_member's_sign": {"agree": 2, "disagree": 0}, "on_each_pair's_order": {"agree": 0, "disagree": 0, "too_close_to_tell": 1}, "mean_difference": 14.5, "mean_absolute_difference_as_percent_of_the_mean_size": 10.6, "mean_absolute_difference_in_changes_between_members_as_percent_of_their_mean_size": null}}}, {"quantity": "the path's highest free energy above the separate reactants at 25 °C, in kJ/mol", "methods_and_checks": ["Each cluster is a free molecule, whose name gives the bond that breaks after a dash, or as atoms 1 and 2 of its SMILES, and one step's rate isn't a film's etch rate. The functionals' values are def2-TZVPD single points by PySCF 2.15.1, in SMD water unless another continuum is named, on B3LYP-D4's structures, which a learned potential proposed, and with B3LYP-D4's vibrations. Any CCSD(T) is Psi4 1.11's DLPNO, with MP2's correction to the basis limit and ωB97M-V's solvation. The separate reactants are the cluster alone, and the etchant with its waters, each at 1 mol/L but for water, which is pure. Every method's barrier is along the path whose top is the lowest found by ωB97M-V, though it may start from a minimum beside that path, and every method's highest free energy is on that same path, which needn't be the lowest by the other methods. These calculations missed their check against measurements. ωB97M-V's barriers are 13 kJ/mol (17%) off on average for molecules in water, and order 49 of 53 clearly different pairs rightly, but its differences are about as far off as the measured ones are large. Against films' etch rates it's 27 kJ/mol (30%) off for Si, Ge and their compounds, and 44 (54%) too low for metals' oxides. It orders only 24 of 35 clear pairs of films rightly, and wrongly makes nitride faster than silica in dilute HF, and Ge slower than Si in H₂O₂.", "In our oxidations by peroxides, ωB97M-V is on average 14 kJ/mol (about 12% of the barrier) above CCSD(T) at 100 highest saddles whose O–O is over 1.7 Å, by up to 49, but on average level with it at 292 shorter ones. So a barrier with a long O–O is probably too high, and its choice between two mechanisms with unlike O–O lengths is unreliable.", "The products' complex is the lowest oxidised form that was found, which may lie further steps beyond the last saddle.", "The etchant's parts start together, and the cost of bringing them together from a dilute bath is left out."], "members": [{"member": "Si(SiH₃)₃–H", "ωB97M-V": 139.4, "PBE0-D3(BJ)": 108.4, "r²SCAN-D4": 75.8, "LC-ωPBE-D3(BJ)": 157.3, "ωB97M-V in C-PCM": 148.9}, {"member": "Si(GeH₃)₃–H", "ωB97M-V": 135.8, "PBE0-D3(BJ)": 103.2, "r²SCAN-D4": 72.8, "LC-ωPBE-D3(BJ)": 150.4, "ωB97M-V in C-PCM": 155.4}], "agreement": {"margin": 4.0, "all methods": {"on_each_member's_sign": {"agree": 2, "disagree": 0}, "on_each_pair's_order": {"agree": 0, "disagree": 1}}, "PBE0-D3(BJ) against ωB97M-V": {"on_each_member's_sign": {"agree": 2, "disagree": 0}, "on_each_pair's_order": {"agree": 0, "disagree": 0, "too_close_to_tell": 1}, "mean_difference": -31.8, "mean_absolute_difference_as_percent_of_the_mean_size": 23.1, "mean_absolute_difference_in_changes_between_members_as_percent_of_their_mean_size": null}, "r²SCAN-D4 against ωB97M-V": {"on_each_member's_sign": {"agree": 2, "disagree": 0}, "on_each_pair's_order": {"agree": 0, "disagree": 0, "too_close_to_tell": 1}, "mean_difference": -63.3, "mean_absolute_difference_as_percent_of_the_mean_size": 46.0, "mean_absolute_difference_in_changes_between_members_as_percent_of_their_mean_size": null}, "LC-ωPBE-D3(BJ) against ωB97M-V": {"on_each_member's_sign": {"agree": 2, "disagree": 0}, "on_each_pair's_order": {"agree": 0, "disagree": 0, "too_close_to_tell": 1}, "mean_difference": 16.2, "mean_absolute_difference_as_percent_of_the_mean_size": 11.8, "mean_absolute_difference_in_changes_between_members_as_percent_of_their_mean_size": null}, "ωB97M-V in C-PCM against ωB97M-V": {"on_each_member's_sign": {"agree": 2, "disagree": 0}, "on_each_pair's_order": {"agree": 0, "disagree": 0, "too_close_to_tell": 1}, "mean_difference": 14.5, "mean_absolute_difference_as_percent_of_the_mean_size": 10.6, "mean_absolute_difference_in_changes_between_members_as_percent_of_their_mean_size": null}}}, {"quantity": "the free energy of the whole reaction with the neutral reagent, between separate molecules with no explicit water at 25 °C, in kJ/mol", "methods_and_checks": ["Each cluster is a free molecule, whose name gives the bond that breaks after a dash, or as atoms 1 and 2 of its SMILES, and one step's rate isn't a film's etch rate. The functionals' values are def2-TZVPD single points by PySCF 2.15.1, in SMD water unless another continuum is named, on B3LYP-D4's structures, which a learned potential proposed, and with B3LYP-D4's vibrations. Any CCSD(T) is Psi4 1.11's DLPNO, with MP2's correction to the basis limit and ωB97M-V's solvation. The separate reactants are the cluster alone, and the etchant with its waters, each at 1 mol/L but for water, which is pure.", "Against eight measured equilibria, ωB97M-V's net reactions are 28 kJ/mol (109%) too favourable for the four in which HF replaces a borate's OH, and 6 (47%) off on average for the rest."], "members": [{"member": "Si(SiH₃)₃–H", "ωB97M-V": -414.0, "PBE0-D3(BJ)": -407.8, "r²SCAN-D4": -402.3, "LC-ωPBE-D3(BJ)": -418.0, "CCSD(T)": -421.6, "ωB97M-V in C-PCM": -410.4}, {"member": "Si(GeH₃)₃–H", "ωB97M-V": -419.1, "PBE0-D3(BJ)": -412.2, "r²SCAN-D4": -407.7, "LC-ωPBE-D3(BJ)": -422.7, "CCSD(T)": -427.7, "ωB97M-V in C-PCM": -415.7}], "agreement": {"margin": 4.0, "all methods": {"on_each_member's_sign": {"agree": 2, "disagree": 0}, "on_each_pair's_order": {"agree": 1, "disagree": 0}}, "PBE0-D3(BJ) against ωB97M-V": {"on_each_member's_sign": {"agree": 2, "disagree": 0}, "on_each_pair's_order": {"agree": 1, "disagree": 0}, "mean_difference": 6.55, "mean_absolute_difference_as_percent_of_the_mean_size": 1.6, "mean_absolute_difference_in_changes_between_members_as_percent_of_their_mean_size": 13.7}, "r²SCAN-D4 against ωB97M-V": {"on_each_member's_sign": {"agree": 2, "disagree": 0}, "on_each_pair's_order": {"agree": 1, "disagree": 0}, "mean_difference": 11.6, "mean_absolute_difference_as_percent_of_the_mean_size": 2.8, "mean_absolute_difference_in_changes_between_members_as_percent_of_their_mean_size": 5.9}, "LC-ωPBE-D3(BJ) against ωB97M-V": {"on_each_member's_sign": {"agree": 2, "disagree": 0}, "on_each_pair's_order": {"agree": 1, "disagree": 0}, "mean_difference": -3.8, "mean_absolute_difference_as_percent_of_the_mean_size": 0.9, "mean_absolute_difference_in_changes_between_members_as_percent_of_their_mean_size": 7.8}, "CCSD(T) against ωB97M-V": {"on_each_member's_sign": {"agree": 2, "disagree": 0}, "on_each_pair's_order": {"agree": 1, "disagree": 0}, "mean_difference": -8.1, "mean_absolute_difference_as_percent_of_the_mean_size": 1.9, "mean_absolute_difference_in_changes_between_members_as_percent_of_their_mean_size": 19.6}, "ωB97M-V in C-PCM against ωB97M-V": {"on_each_member's_sign": {"agree": 2, "disagree": 0}, "on_each_pair's_order": {"agree": 1, "disagree": 0}, "mean_difference": 3.5, "mean_absolute_difference_as_percent_of_the_mean_size": 0.8, "mean_absolute_difference_in_changes_between_members_as_percent_of_their_mean_size": 3.9}}}]}